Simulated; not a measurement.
{"fragment": "HN(CH3)2", "formula": "C2H7N", "face": "NiSi(111)", "about": "Part of a network of reactions for the thermal atomic layer deposition of NiSi on itself. The slab was cut from the crystal at rev-vdW-DF2's lattice (a = 5.156, b = 3.364, c = 5.600 Å), and is 8.2 Å thick, with its lowest 57% of atoms held and Ni and Si outermost. In rev-vdW-DF2 it had the lowest surface energy, by only 1 to 3%, of 39 endings of 9 low-index faces that aren't polar, each in its smallest cell, at chemical potentials midway between those of the film's equilibria with its two neighbouring solids. In rev-vdW-DF2's tests of this slab with Cl, CO and an adatom, a finer k-mesh than the energies' moved an energy of adsorption by up to 0.01 eV (0.8%), a wider cell (where the site was the same) by 0.009 eV (0.7%), and more held layers by 0.03 eV (2.3%), where the percentages are of those energies' mean size.", "method": "Plane-wave PAW DFT. rev-vdW-DF2 made the structures and vibrations, from starts that learned potentials proposed, and r²SCAN+rVV10, optB88-vdW and RPBE are single points on those structures. optB88-vdW is close kin to rev-vdW-DF2, so their agreement shows little, and RPBE has no dispersion, so it binds large fragments too weakly. A star marks what is adsorbed. Each fragment is alone in its cell on a clean face, where a film that grows is crowded and rough. Energies are electronic, with no zero-point energy unless they say so. The slab is Ni42Si48, with its lowest 51 atoms held, in a cell of 1.16 nm² by 25 Å, with a dipole correction. Its k-mesh is 2×2 shifted for structures and 3×3 shifted for energies, which are extrapolated from a Gaussian smearing of 0.2 eV. Each energy had a search for lower electronic states. rev-vdW-DF2's also tested for a magnet, and the other methods have spin only where it found one. Free molecules and solids were relaxed in rev-vdW-DF2 too, in cells and meshes of their own, and each method has one cutoff for them and the slab. Atoms count as bonded within 1.22 times the sum of their covalent radii plus 0.1 Å, and hollows of different stacking aren't told apart. Wavenumbers are with the slab held still, so by the reduced mass the stretch of a bond to one of its atoms is too low, by up to about half where that atom is much the lighter.", "search": "The learned potential PET-MAD relaxed 112 starts, which were made by docking it at random sites. It then tried 64 changes to the lowest. Another learned potential relaxed 144 more starts. DFT relaxed 5 of the proposed structures.", "known_errors": ["Against 9 binding energies of H, O and small molecules on Ru, Rh and Ir, derived from measurements, the mean absolute error was 0.33 eV (29% of the mean size) in rev-vdW-DF2, 0.49 (43%) in r²SCAN+rVV10, 0.33 (29%) in optB88-vdW and 0.29 (25%) in RPBE. In rev-vdW-DF2, all of them were too strong. RPBE's error is mostly that of NH₃ and two alkanes, which it binds too weakly or not at all. In rev-vdW-DF2, 7 differences between them of over 0.2 eV (0.61 on average) were 25% off, and 100% had the right sign. So rev-vdW-DF2 missed our pass mark (0.2 eV and 25%, with differences under 50% off and 85% right in sign). Trends between faces are barely tested. No measured case had a halogen, a precursor or a large ligand, or was on Mo or a compound.", "A random 75 early fragments were searched again, about three times as hard and from another seed. In rev-vdW-DF2 that found a state over 0.1 eV lower (3% of a mean formation energy) in 6 of them, by at most 0.8 eV. The larger ones among them had had about 50 to 65 starts on PET-MAD, where later ones have 112."], "adsorption_energy_eV": {"reaction": "HN(CH3)2(g) → HN(CH3)2*", "rev-vdW-DF2": -1.55, "r²SCAN+rVV10": -1.77, "optB88-vdW": -1.55, "RPBE": -0.73, "range": "1.04 eV, 74% of their mean size (0.22 eV without RPBE)", "signs": "agree"}, "formation_energy_eV": {"reaction": "2 CH4(g) + NH3(g) → HN(CH3)2* + 2 H2(g)", "rev-vdW-DF2": 0.34, "r²SCAN+rVV10": 0.34, "optB88-vdW": 0.33, "RPBE": 1.47, "range": "1.14 eV, 184% of their mean size (0.01 eV without RPBE)", "signs": "agree"}, "desorption": {"about": "Whole, by detailed balance with an ideal gas, assuming that every collision sticks with no barrier, on 15 sites a nm². It may react sooner. The adsorbate's atoms vibrate harmonically on a rigid slab, with imaginary modes and those under 50 cm⁻¹ raised to that, which understates the entropy of what is loosely bound.", "°C": [200, 300, 400], "rev-vdW-DF2_zero_point_change_on_adsorbing_eV": 0.09, "free_energy_of_adsorption_at_10_Pa_eV": {"rev-vdW-DF2": [-0.21, 0.04, 0.3], "r²SCAN+rVV10": [-0.44, -0.18, 0.08], "optB88-vdW": [-0.22, 0.04, 0.3], "RPBE": [0.61, 0.87, 1.12]}, "log10_rate_constant_per_s": {"rev-vdW-DF2": [1.8, 4.4, 6.2], "r²SCAN+rVV10": [-0.6, 2.5, 4.6], "optB88-vdW": [1.7, 4.4, 6.2], "RPBE": [10.6, 11.7, 12.4], "range": [11.2, 9.2, 7.8], "range_without_RPBE": [2.4, 1.9, 1.6]}}, "in_rev-vdW-DF2": {"bonded": "N to 1 Si", "bonds_to_the_slab_Å": {"N5–Si(s)": [1.98]}, "own_bonds_Å": {"C1–N5": 1.49, "N5–C7": 1.49}, "bader_charge_e": -0.03, "bader_charges_e": {"C1": 0.27, "N5": -1.18, "C7": 0.27}, "work_function_eV": {"clean": 4.92, "with_it": 3.78}, "largest_move_of_a_slab_atom_Å": 0.07, "wavenumbers_cm-1": "53 84 97 205 223 241 253 402 446 862 991 1019 1045 1093 1198 1242 1358 1383 1409 1426 1432 1445 1449 2940 2944 3023 3027 3037 3038 3190", "poses_and_their_eV_above_it_on_the_structures_mesh": [["N to 1 Si", 0.0], ["N to 1 Si", 0.08]], "structure_Å": "C1 0.00 0.00 2.72; H2 0.77 0.78 2.65; H3 -0.34 -0.11 3.76; H4 0.41 -0.95 2.35; N5 -1.15 0.39 1.86; H6 -1.83 -0.39 1.86; C7 -1.83 1.60 2.40; H8 -1.15 2.46 2.32; H9 -2.10 1.43 3.46; H10 -2.74 1.80 1.81; Si(s) -0.65 0.46 -0.06"}, "run_times": ["a search for a fragment's poses with the learned potential PET-MAD (100 atoms): 589 s on 16 vCPUs (AMD EPYC).", "relaxations with a learned potential, and not DFT (100 atoms): 21 s on one shared H100.", "rev-vdW-DF2 relaxation of a slab, 6 runs (90 to 100 atoms): 40 to 370 s each on 16 vCPUs (AMD EPYC).", "rev-vdW-DF2 single point on a slab, with a search for lower electronic states, 3 runs (90 to 100 atoms): 27 to 345 s each on 16 vCPUs (AMD EPYC).", "r²SCAN+rVV10 single point on a slab, with a search for lower electronic states, 2 runs (90 to 100 atoms): 126 to 187 s each on 16 vCPUs (AMD EPYC).", "optB88-vdW single point on a slab, with a search for lower electronic states, 2 runs (90 to 100 atoms): 44 to 94 s each on 16 vCPUs (AMD EPYC).", "RPBE single point on a slab, with a search for lower electronic states, 2 runs (90 to 100 atoms): 29 to 55 s each on 16 vCPUs (AMD EPYC).", "rev-vdW-DF2 force constants of an adsorbate by finite differences in the DFT code, 2 runs (100 atoms): 617 to 643 s each on 16 vCPUs (AMD EPYC)."]}